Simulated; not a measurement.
{"reaction": "AsH2(OMe) → AsH + MeOH", "what": "Reductive elimination of H–OMe from methoxyarsine, in the gas", "ligands": {"OMe": "methoxo"}, "about": "Each species is calculated as one uncharged molecule in vacuum, in its lowest form found, whatever its form in a real solid, liquid or vapour. Molecules are chosen to fill series, and some have never been made.", "series": ["Reductive elimination of H–OMe from MH2(OMe), in the gas", "Reductive elimination of H–X from AsH2X, in the gas"], "method": {"program": "The DFT code, in Gaussian basis sets, with all electrons and scalar relativity (X2C).", "structures": "Shapes, conformers and spins were searched with the learned potential OrbMol-v2. The lowest few of each spin were then relaxed in PBE0-D3(BJ), which also gave the harmonic vibrations. That used x2c-TZVPPall on C and H, and the energies' basis on other atoms.", "energies": "Single points on those structures, each with a search for lower electronic states, in x2c-TZVPPall (quadruple zeta from K on) with added diffuse functions, and with no counterpoise correction. Open shells are unrestricted, and so is a singlet where that lowers it. Each species has the spin that is lowest in ωB97M-V, which is the main method. ωB97M(2) is a double hybrid.", "CCSD(T)": "On restricted Hartree–Fock orbitals, in x2c-TZVPPall, plus MP2's change on going to x2c-QZVPPall with added diffuse functions. Hf to Hg instead have cc-pwCVTZ-PP and cc-pwCVQZ-PP, with core potentials. The valence is correlated, with any shells just under it, and the rest is frozen. It isn't extrapolated to a complete basis.", "thermal_terms": "An ideal gas at 1 bar, of rigid rotors with PBE0-D3(BJ)'s unscaled harmonic vibrations. The entropy of modes under about 100 cm⁻¹ is damped by Grimme's formula. Only one conformer counts, so entropies and free energies of floppy molecules are rough. All the methods share these terms, and the spin–orbit shift.", "charges_and_bond_orders": "Intrinsic charges and spin populations come from the DFT code's own form of intrinsic atomic orbitals, and bond orders are Wiberg–Mayer indices in similar orbitals.", "spin_orbit_coupling": "Only degenerate radicals' first-order lowering is counted, from their PBE0 orbitals, or for a free atom from the DFT code's built-in PBE atom."}, "check_against_measurements": "This reaction counts as unchecked, as the check had too few cases like it. On 16 measured enthalpies of reductive elimination (of H2, CH4, SiH4 or a halogen, mostly from groups 13 and 14), ωB97M-V is off by a mean of 11 kJ/mol (3.7%), and passes the marks that were set beforehand.", "check_of_the_search": "Of 139 random reactions that were searched again, with 2.5 times the effort and other random starts, 0 of 263 species and 2 of 32 saddles came out over 4 kJ/mol lower. The largest fall in a barrier was 41 kJ/mol (13%). The reaction enthalpies moved by a mean of 0.1 kJ/mol (0.04%). That leaves out 1 whose repeat hadn't ended.", "products_less_reactants": {"enthalpy_at_298_K_kJ_per_mol": {"ωB97M-V": 132.5, "PBE0-D3(BJ)": 133.0, "r²SCAN-D4": 136.0, "ωB97M(2)": 141.0, "CCSD(T)": 128.8}, "agreement": "The 5 values agree on its sign. They span 12 kJ/mol, or 9% of ωB97M-V's.", "its_parts_kJ_per_mol": {"ωB97M-V electronic energy": 130.8, "spin–orbit shift": -0.7, "PBE0-D3(BJ) zero-point energy": -3.1, "heating to 298 K": 5.5}, "PBE0-D3(BJ)_entropy_at_298_K_J_per_mol_K": 150, "ωB97M-V_Gibbs_energy_at_1_bar_kJ_per_mol": {"298 K": 88, "500 K": 57, "700 K": 27}, "D3(BJ)_dispersion's_part_of_PBE0's_value_kJ_per_mol": 6.2}, "barrier": {"path": "One step, in the reactant's spin, in which a hydrogen moves from the centre to the ligand, which leaves. No other mechanism was searched, and one may be faster. No saddle in the product's spin was searched, nor the crossing to it, so the real rate may be higher or lower by powers of ten.", "search": "It's the lowest found in 16 tries with the learned potential OrbMol-v2, refined in PBE0-D3(BJ). It was followed downhill to both sides in PBE0-D3(BJ) too.", "check_against_measurements": "This reaction counts as unchecked, as the check had too few cases like it. A check on 9 measured activation energies (of β-hydride elimination from alkyls of B, Al and Ga, and of the decay of SiH4, Si2H6 and GeH4) missed its marks, as only 5 gave a saddle in PBE0. With ωB97M-V added for such saddles, 9 of the same cases give one, and ωB97M-V is off by a mean of 10 kJ/mol (6.3%), and most on Si2H6, whose saddle lies under its products. Its changes between like molecules are 83% off, and too few are clear for a verdict.", "notes": ["The saddle is a singlet, and leads to products of that spin or to their complex. Reaching the triplet product needs a change of spin, and a saddle in that spin may lie lower."], "from_the_separate_reactants_to_the_saddle_without_tunnelling": {"enthalpy_at_298_K_kJ_per_mol": {"ωB97M-V": 212.1, "PBE0-D3(BJ)": 206.0, "r²SCAN-D4": 200.5, "ωB97M(2)": 213.1, "CCSD(T)": 209.0}, "agreement": "The 5 values agree on its sign. They span 13 kJ/mol, or 6% of ωB97M-V's.", "its_parts_kJ_per_mol": {"ωB97M-V electronic energy": 219.0, "spin–orbit shift": 0.0, "PBE0-D3(BJ) zero-point energy": -6.9, "heating to 298 K": 0.0}, "PBE0-D3(BJ)_entropy_at_298_K_J_per_mol_K": 6, "ωB97M-V_Gibbs_energy_at_1_bar_kJ_per_mol": {"298 K": 210, "500 K": 209, "700 K": 208}, "D3(BJ)_dispersion's_part_of_PBE0's_value_kJ_per_mol": 0.0}, "saddle_in_PBE0-D3(BJ)": {"imaginary_wavenumber_cm⁻¹": 1500, "breaking": [{"bond": "As–H", "length_Å": 1.663, "order": 0.59}, {"bond": "As–O", "length_Å": 2.015, "order": 0.75}], "forming": [{"bond": "O–H", "length_Å": 1.266, "order": 0.34}], "moving_hydrogen's_intrinsic_charge_e": 0.25, "centre's_intrinsic_charge_e": 0.08, "atoms_Å": "As 0.000 0.000 0.000; H 1.091 -0.433 -0.978; H -0.239 -1.604 0.369; C -0.852 -2.161 -1.762; O -1.149 -1.575 -0.511; H -1.495 -3.036 -1.884; H -1.048 -1.441 -2.562; H 0.195 -2.473 -1.818"}}, "rates": {"method": "Transition-state theory for this one path, with no tunnelling or recrossing. It's capped where the step or its reverse would outrun the collisions of hard spheres 5 Å across. No saddle in the product's spin was searched, nor the crossing to it, so the real rate may be higher or lower by powers of ten. It's the forward rate alone, in the high-pressure limit, so a small molecule at a reactor's pressure can be far slower, and a surface far faster. The rates aren't checked against measurements, and an error of 10 kJ/mol changes one 8-fold at 300 °C. The methods share their entropies, whose error can be tenfold too, and isn't in the spread.", "200 °C": {"log10_of_the_rate_per_s": {"ωB97M-V": -10.1, "PBE0-D3(BJ)": -9.4, "r²SCAN-D4": -8.8, "ωB97M(2)": -10.2, "CCSD(T)": -9.8}, "spread_across_methods_in_powers_of_ten": 1.4, "in_ωB97M-V": {"set_by": "the saddle", "ΔH_kJ_per_mol": 212, "log10_of_the_prefactor_of_exp(−ΔH/RT)_per_s": 13.3}}, "300 °C": {"log10_of_the_rate_per_s": {"ωB97M-V": -5.9, "PBE0-D3(BJ)": -5.4, "r²SCAN-D4": -4.9, "ωB97M(2)": -6.0, "CCSD(T)": -5.7}, "spread_across_methods_in_powers_of_ten": 1.2, "in_ωB97M-V": {"set_by": "the saddle", "ΔH_kJ_per_mol": 211, "log10_of_the_prefactor_of_exp(−ΔH/RT)_per_s": 13.3}}, "400 °C": {"log10_of_the_rate_per_s": {"ωB97M-V": -3.0, "PBE0-D3(BJ)": -2.5, "r²SCAN-D4": -2.1, "ωB97M(2)": -3.1, "CCSD(T)": -2.8}, "spread_across_methods_in_powers_of_ten": 1.0, "in_ωB97M-V": {"set_by": "the saddle", "ΔH_kJ_per_mol": 211, "log10_of_the_prefactor_of_exp(−ΔH/RT)_per_s": 13.3}}}, "species": [{"species": "AsH2(OMe)", "name": "methoxyarsine", "formula": "CH5AsO", "spin": "singlet", "starts_relaxed": {"by the learned potential": 24, "by DFT, until clearly higher": 3}, "in_PBE0-D3(BJ)": {"bonds_to_the_centre": [{"ligand": "H", "count": 2, "distances_Å": {"As–H": 1.535}, "bond_order": 0.95, "relaxed_force_constant_N_per_m": 261, "ligand's_intrinsic_charge_e": -0.06}, {"ligand": "OMe", "count": 1, "distances_Å": {"As–O": 1.784}, "bond_order": 0.84, "relaxed_force_constant_N_per_m": 355, "ligand's_intrinsic_charge_e": -0.39}], "angles_degrees": {"H–As–H": [90], "H–As–O": [97]}, "centre's_charge_e": {"intrinsic": 0.51, "Bader": 1.18}, "dipole_moment_D": 1.31, "highest_filled_level_eV": -7.9, "orbital_gap_eV": 7.27, "zero_point_energy_kJ_per_mol": 151.1, "entropy_at_298_K_J_per_mol_K": 296, "strongest_harmonic_infrared_bands_[cm⁻¹,km/mol]": [[615, 66], [845, 38], [1109, 147], [2116, 279], [2998, 50]], "atoms_Å": "As 0.000 0.000 0.000; H 1.382 -0.388 -0.544; H -0.126 -1.379 0.663; C -0.665 -1.580 -2.138; O -0.936 -0.369 -1.474; H -0.856 -2.444 -1.491; H -1.324 -1.637 -3.006; H 0.376 -1.627 -2.479"}}, {"species": "AsH", "name": "arsenic monohydride", "formula": "HAs", "spin": "triplet", "⟨S²⟩_in_ωB97M-V": 2.004, "spins_tried": ["singlet", "triplet"], "starts_relaxed": {"by the learned potential": 18, "by DFT, until clearly higher": 2}, "in_PBE0-D3(BJ)": {"bonds_to_the_centre": [{"ligand": "H", "count": 1, "distances_Å": {"As–H": 1.528}, "bond_order": 1.0, "relaxed_force_constant_N_per_m": 274, "ligand's_intrinsic_charge_e": -0.01}], "centre's_charge_e": {"intrinsic": 0.01, "Bader": 0.28}, "centre's_intrinsic_spin_population": 2.05, "dipole_moment_D": 0.14, "highest_filled_level_eV": -6.99, "orbital_gap_eV": 4.14, "zero_point_energy_kJ_per_mol": 12.9, "entropy_at_298_K_J_per_mol_K": 208, "strongest_harmonic_infrared_bands_[cm⁻¹,km/mol]": [[2162, 119]], "atoms_Å": "As 0.000 0.000 0.000; H -1.428 -0.419 0.349"}}, {"species": "MeOH", "name": "methanol", "formula": "CH4O", "smiles": "CO", "spin": "singlet"}], "run_times": ["search over shapes, conformers and spins, with the learned potential OrbMol-v2, 3 runs (2 to 8 atoms): 13 to 30 s each on 4 vCPUs (AMD EPYC).", "PBE0-D3(BJ) relaxations and vibrations, in the DFT code, 3 runs (2 to 8 atoms): 11 to 104 s each on 4 vCPUs (AMD EPYC).", "single points in four functionals, with PBE0's charges and bond orders, in the DFT code, 4 runs (2 to 8 atoms): 10 to 82 s each on 4 vCPUs (AMD EPYC).", "CCSD(T) in a triple-zeta basis, and MP2 in a quadruple-zeta one, in the DFT code, 2 runs (8 atoms): 23 to 27 s each on 8 vCPUs (AMD EPYC).", "CCSD(T) in a triple-zeta basis, and MP2 in a quadruple-zeta one, in the DFT code, 2 runs (2 to 6 atoms): 4 to 5 s each on 4 vCPUs (AMD EPYC).", "search for the saddle point, with the learned potential OrbMol-v2 (8 atoms): 143 s on 4 vCPUs (AMD EPYC).", "PBE0-D3(BJ) saddle search and vibrations, in the DFT code (8 atoms): 141 s on 4 vCPUs (AMD EPYC)."]}